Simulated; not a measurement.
{"material": "amorphous SiO₂/largely crystalline HfO₂ with an oxide layer of Th, at 3.6×10¹⁴ cations/cm²", "family": "thinner and thicker dipole layers between amorphous silica and largely crystalline hafnia", "design": {"dopant": "Th", "codopant": null, "share": 50, "cations": 4}, "added_cations_1e14_per_cm2": {"Th": 3.63}, "method": "Learned potentials made this structure. NEP89 quenched the two films, and PET-MAD relaxed them, and then, with every mass set to 25 u, melted the middle of the stack at 5000 K, held it at 3200 K for 4.5 ps, cooled it to 1400 K in 9 ps and then to 100 K, and relaxed it. r²SCAN at 500 eV (PAW, Γ point, dipole correction) then relaxed it for up to 12 steps, towards 0.12 eV/Å. Atoms tagged 0 stayed where the potentials put them, and those tagged 2 moved as one body. The undoped stacks' and crystalline oxides' values were calculated beforehand in the DFT code, with the same PAW files. A threshold shift is the vacuum step of a blank, which is the same stack with a layer of HfO₂, less this stack's. The blank's layer has as many cations as this one. What HSE06 adds to the blank is taken from a blank with eight. No cell was tested for whether bonds still join the silica to the hafnia.", "check_against_measurements": "At this dose the method failed its check. With La, Al and Y, mean shifts from the blank were 0.165 V off, where predicting no shift gives 0.166, though the three came out in the measured order. From the stack with no layer, which wasn't the check's zero, they were 0.05 V off. The measured values were interpolated or scaled from other doses, and the other elements and quantities are unchecked at this one. No measured shift was compared for Th.", "limits": "There is no silicon channel, gate metal or fixed charge, and the layer was put at the interface by hand. The potentials have no explicit long-range electrostatics. PET-MAD's energies favour large dipoles more than r²SCAN's do, so it probably exaggerates differences between layers. The slab's free faces can set its gap. The melt's height is fixed by an assumed volume for each oxide, which the added thickness mostly repeats.", "note": "This is one small glass. Its step scatters from glass to glass by 0.6 to 1.2 V, depending on the layer, so only the mean of many is a prediction. A state's shares are as the DFT code divides it among the atoms, and another division would give other shares.", "zero_of_the_shifts": "The blank only adds HfO₂ to HfO₂, which should shift nothing, yet its vacuum step lies 0.21 ± 0.05 V from that of the stack with no layer, for an unknown cause. So the zero of these shifts is unsure by about that much, and those from the blank were mostly more negative than the measured ones.", "threshold_shift_of_all_cells_V": {"mean": -0.391, "standard_error": 0.071, "cells": 128, "mean_from_the_stack_with_no_layer": -0.178}, "r2SCAN": {"vacuum_step_hafnia_less_silica_eV": -0.412, "slab_gap_eV": 3.808, "highest_filled_state_shares": {"O": 0.92, "Si": 0.01, "Hf": 0.03, "Th": 0.04}, "lowest_empty_state_shares": {"O": 0.56, "Si": 0.39, "Hf": 0.0, "Th": 0.05}, "threshold_shift_V": -0.266, "largest_force_left_eV_per_angstrom": 0.474, "dopants": {"Th": {"effective_coordination_number": 4.27, "oxygen_bond_angstrom": 2.249, "share_of_its_oxygens_on_Si": 0.72, "share_of_its_oxygens_on_Hf": 0.39}}, "Si_O_Si_bridges": 38, "oxygens_on_one_Si": 19, "O_O_bonds": 0}, "structure_from_the_learned_potentials": {"cell_angstrom": [10.5, 10.5, 28.0], "elements": "O Si O Si O O O O O O Si O Si O O O O Si O Si O O O Si O O Si O O O O Si Si Si O O Si O Si O O O O O O O Si Si Si O Si O Si Si O Si O O O O Si O Si Si O O O O O O Si O O Hf O O O O O O O Hf O O Hf O O Hf Hf Hf Hf O O O O O Hf O O O O O Hf O Hf Hf Hf O Hf O Hf Hf O O O Hf O Hf Hf O O O O Hf O O O O O O Hf O O Hf O O Hf O O Hf Hf O O O O Th O O Th O Th O O O O Th", "tags": "100011000101101101011011100110011111000111001110001001111000010000000100112112122211122211122211212112212121122112112112212212222112221121122211111111111111", "positions_angstrom": [[1.03, 3.995, 9.505], [8.499, 0.38, 6.442], [6.005, 5.307, 8.034], [9.253, 5.872, 6.977], [6.95, 0.196, 12.79], [8.916, 2.072, 17.248], [2.183, 1.842, 8.222], [8.112, 10.235, 7.885], [0.698, 2.908, 6.302], [6.287, 8.855, 9.106], [9.8, 2.844, 7.149], [9.344, 5.085, 10.584], [1.009, 2.374, 9.27], [5.594, 0.103, 7.415], [4.954, 4.2, 12.709], [9.099, 1.232, 11.586], [1.512, 9.627, 7.891], [6.794, 8.124, 10.488], [10.091, 1.973, 8.486], [8.02, 5.403, 9.792], [4.803, 3.654, 10.156], [7.318, 10.379, 5.43], [6.83, 0.682, 10.028], [5.158, 3.004, 11.682], [7.33, 1.518, 15.065], [7.854, 5.862, 6.144], [1.434, 7.113, 6.127], [0.373, 9.795, 11.481], [8.315, 8.614, 10.765], [1.994, 0.681, 5.862], [9.397, 4.352, 7.515], [6.798, 0.087, 14.482], [0.204, 0.88, 11.864], [0.494, 5.13, 10.571], [0.957, 1.309, 13.199], [2.925, 9.244, 13.238], [5.011, 2.874, 6.227], [5.503, 6.865, 5.926], [4.252, 7.87, 5.934], [7.32, 3.998, 9.467], [2.341, 4.27, 14.156], [1.082, 1.58, 10.637], [9.069, 6.907, 8.24], [4.816, 9.271, 5.218], [6.981, 6.491, 10.299], [2.754, 8.686, 9.831], [7.717, 2.56, 16.248], [2.5, 8.381, 8.283], [2.096, 2.129, 6.618], [8.59, 2.023, 6.419], [2.684, 8.031, 14.318], [5.71, 4.23, 5.646], [5.738, 3.947, 8.91], [1.397, 5.368, 13.475], [8.889, 7.246, 16.624], [7.472, 1.144, 11.562], [10.487, 5.692, 14.166], [1.685, 7.072, 7.747], [0.053, 6.23, 6.009], [9.991, 10.393, 6.136], [1.025, 9.971, 6.361], [6.748, 2.579, 11.728], [6.66, 10.376, 8.597], [6.28, 5.552, 6.433], [3.852, 8.416, 7.401], [5.303, 1.534, 5.345], [3.381, 3.003, 6.193], [5.571, 2.79, 7.771], [1.128, 8.597, 5.532], [1.096, 4.756, 11.992], [5.718, 0.02, 5.792], [2.946, 6.941, 5.442], [0.941, 2.358, 18.689], [7.952, 9.053, 17.162], [6.311, 9.14, 20.962], [4.116, 7.733, 15.084], [3.265, 8.136, 17.743], [6.309, 3.893, 20.963], [8.007, 5.215, 19.089], [8.062, 3.567, 22.774], [8.061, 8.818, 22.775], [4.559, 5.007, 21.257], [10.036, 5.059, 17.025], [1.562, 8.459, 15.388], [1.389, 9.13, 17.255], [9.81, 9.141, 20.958], [1.068, 1.125, 22.722], [8.06, 10.256, 21.248], [4.609, 3.885, 17.399], [2.867, 1.274, 18.613], [1.112, 3.845, 17.351], [9.813, 1.166, 20.767], [4.562, 1.125, 22.721], [2.807, 3.894, 20.964], [2.33, 6.716, 13.427], [4.549, 2.509, 18.952], [4.561, 10.255, 21.249], [4.504, 10.474, 19.112], [1.058, 3.565, 22.782], [5.203, 10.301, 14.771], [6.277, 10.418, 17.166], [6.31, 6.417, 20.772], [2.81, 7.671, 22.353], [6.066, 7.982, 17.296], [2.81, 2.418, 22.349], [9.889, 0.974, 18.569], [9.81, 2.42, 22.35], [5.887, 5.412, 16.884], [8.89, 5.706, 15.313], [1.056, 8.818, 22.776], [1.06, 5.005, 21.256], [9.641, 6.414, 18.527], [7.698, 9.425, 15.162], [2.813, 1.171, 20.761], [9.926, 9.89, 17.262], [2.661, 6.463, 18.66], [4.556, 3.565, 22.777], [6.449, 6.44, 18.581], [4.671, 9.244, 16.53], [9.813, 3.89, 20.963], [8.053, 1.128, 22.719], [1.232, 10.383, 19.049], [1.066, 6.377, 22.725], [1.059, 10.257, 21.248], [0.856, 7.571, 18.387], [2.815, 6.421, 20.769], [2.809, 9.145, 20.967], [9.81, 6.417, 20.772], [8.062, 6.377, 22.727], [7.261, 6.214, 14.267], [6.138, 1.163, 18.693], [6.308, 1.167, 20.763], [4.561, 8.814, 22.775], [6.311, 7.669, 22.354], [4.572, 5.481, 19.102], [8.029, 0.164, 19.089], [9.81, 7.673, 22.351], [8.091, 7.791, 18.873], [4.614, 3.57, 15.412], [6.308, 2.42, 22.347], [8.062, 5.007, 21.254], [4.56, 6.374, 22.731], [6.46, 2.696, 17.339], [2.777, 5.128, 17.188], [0.757, 2.733, 15.738], [5.29, 5.504, 14.523], [0.764, 6.686, 10.281], [5.618, 8.44, 11.541], [2.489, 2.183, 14.714], [2.924, 2.624, 17.077], [3.968, 9.874, 11.553], [7.982, 3.953, 15.52], [1.021, 5.179, 19.158], [2.925, 0.039, 16.854], [4.281, 1.614, 11.837], [10.272, 8.54, 9.873]]}, "structure_after_r2SCAN": {"cell_angstrom": [10.5, 10.5, 28.0], "elements": "O Si O Si O O O O O O Si O Si O O O O Si O Si O O O Si O O Si O O O O Si Si Si O O Si O Si O O O O O O O Si Si Si O Si O Si Si O Si O O O O Si O Si Si O O O O O O Si O O Hf O O O O O O O Hf O O Hf O O Hf Hf Hf Hf O O O O O Hf O O O O O Hf O Hf Hf Hf O Hf O Hf Hf O O O Hf O Hf Hf O O O O Hf O O O O O O Hf O O Hf O O Hf O O Hf Hf O O O O Th O O Th O Th O O O O Th", "tags": "100011000101101101011011100110011111000111001110001001111000010000000100112112122211122211122211212112212121122112112112212212222112221121122211111111111111", "positions_angstrom": [[1.076, 3.937, 9.439], [8.499, 0.38, 6.442], [6.005, 5.307, 8.034], [9.253, 5.872, 6.977], [6.656, 0.168, 12.485], [8.389, 2.011, 16.887], [2.183, 1.842, 8.222], [8.112, 10.235, 7.885], [0.698, 2.908, 6.302], [6.282, 8.903, 9.209], [9.8, 2.844, 7.149], [9.335, 5.012, 10.509], [1.006, 2.324, 9.261], [5.594, 0.103, 7.415], [4.454, 4.157, 12.576], [8.881, 1.399, 11.506], [1.512, 9.627, 7.891], [6.782, 8.03, 10.524], [10.091, 1.973, 8.486], [7.984, 5.325, 9.786], [4.687, 3.708, 10.064], [7.318, 10.379, 5.43], [6.743, 0.849, 9.899], [4.892, 3.012, 11.575], [6.789, 1.431, 14.777], [7.854, 5.862, 6.144], [1.434, 7.113, 6.127], [0.044, 9.851, 11.399], [8.311, 8.45, 10.774], [1.994, 0.681, 5.862], [9.397, 4.352, 7.515], [6.389, -0.005, 14.159], [-0.051, 0.912, 11.779], [0.482, 4.989, 10.521], [0.576, 1.329, 13.161], [2.391, 9.45, 12.996], [5.011, 2.874, 6.227], [5.503, 6.865, 5.926], [4.252, 7.87, 5.934], [7.296, 3.915, 9.474], [2.169, 4.852, 14.16], [0.966, 1.58, 10.648], [9.069, 6.907, 8.24], [4.816, 9.271, 5.218], [6.926, 6.401, 10.239], [2.65, 8.625, 9.848], [7.137, 2.5, 15.951], [2.5, 8.381, 8.283], [2.096, 2.129, 6.618], [8.59, 2.023, 6.419], [2.006, 8.168, 13.903], [5.71, 4.23, 5.646], [5.738, 3.947, 8.91], [0.977, 5.524, 13.303], [8.253, 7.117, 16.307], [7.276, 1.271, 11.43], [9.985, 5.686, 13.86], [1.685, 7.072, 7.747], [0.053, 6.23, 6.009], [9.991, 10.393, 6.136], [1.025, 9.971, 6.361], [6.492, 2.656, 11.723], [6.66, 10.376, 8.597], [6.28, 5.552, 6.433], [3.852, 8.416, 7.401], [5.303, 1.534, 5.345], [3.381, 3.003, 6.193], [5.571, 2.79, 7.771], [1.128, 8.597, 5.532], [0.912, 4.512, 11.99], [5.718, 0.02, 5.792], [2.946, 6.941, 5.442], [0.316, 2.154, 18.259], [7.309, 8.904, 16.836], [5.643, 8.943, 20.591], [3.426, 7.747, 14.675], [2.634, 7.934, 17.371], [5.64, 3.697, 20.592], [7.348, 5.05, 18.726], [7.393, 3.37, 22.403], [7.392, 8.622, 22.404], [3.89, 4.811, 20.886], [9.39, 4.94, 16.701], [0.874, 8.417, 15.017], [0.722, 8.972, 16.904], [9.141, 8.945, 20.588], [0.399, 0.928, 22.351], [7.391, 10.06, 20.878], [3.979, 3.721, 17.122], [2.21, 1.092, 18.227], [0.469, 3.724, 16.988], [9.144, 0.97, 20.396], [3.893, 0.928, 22.35], [2.139, 3.698, 20.593], [1.548, 7.004, 12.872], [3.891, 2.304, 18.609], [3.893, 10.058, 20.878], [3.862, 10.259, 18.727], [0.39, 3.368, 22.411], [4.781, 10.135, 14.135], [5.582, 10.295, 16.712], [5.642, 6.221, 20.401], [2.141, 7.474, 21.982], [5.413, 7.832, 16.933], [2.141, 2.222, 21.978], [9.244, 0.816, 18.211], [9.142, 2.224, 21.979], [5.265, 5.263, 16.603], [8.345, 5.606, 14.96], [0.387, 8.622, 22.405], [0.392, 4.809, 20.885], [8.991, 6.262, 18.187], [7.223, 9.314, 14.846], [2.144, 0.975, 20.39], [9.28, 9.751, 16.919], [2.004, 6.291, 18.32], [3.887, 3.368, 22.406], [5.813, 6.292, 18.263], [3.989, 9.064, 16.233], [9.145, 3.694, 20.592], [7.385, 0.932, 22.348], [0.578, 10.204, 18.69], [0.398, 6.181, 22.354], [0.39, 10.061, 20.877], [0.221, 7.403, 18.022], [2.146, 6.224, 20.398], [2.14, 8.949, 20.596], [9.141, 6.22, 20.401], [7.394, 6.18, 22.356], [6.738, 6.183, 13.948], [5.479, 0.969, 18.316], [5.64, 0.971, 20.392], [3.893, 8.618, 22.404], [5.643, 7.472, 21.983], [3.924, 5.29, 18.763], [7.354, -0.011, 18.669], [9.142, 7.477, 21.98], [7.428, 7.643, 18.546], [4.116, 3.426, 15.145], [5.64, 2.223, 21.976], [7.394, 4.81, 20.883], [3.892, 6.178, 22.36], [5.89, 2.553, 17.06], [2.165, 4.937, 16.898], [0.296, 3.127, 15.149], [4.744, 5.499, 14.337], [0.859, 6.501, 10.245], [5.603, 8.204, 11.601], [2.126, 2.54, 14.264], [2.304, 2.443, 16.678], [4.104, 9.827, 11.774], [7.346, 3.892, 15.208], [0.366, 5.016, 18.801], [2.304, -0.169, 16.542], [4.04, 1.631, 11.713], [10.325, 8.362, 9.925]]}, "run_times": ["melt and quench of 2 cells with the learned potential PET-MAD, 64 runs (156 atoms): 2,173 to 4,870 s each on 4 vCPUs (AMD EPYC, Intel Xeon).", "r²SCAN relaxation, 128 runs (156 atoms): 116 to 802 s each on 16 vCPUs (AMD EPYC, Intel Xeon).", "HSE06 single point, 4 runs (156 atoms): 356 to 681 s each on 16 vCPUs (AMD EPYC, Intel Xeon)."]}